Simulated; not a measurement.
{"formula": "Rb2GeCl4F2", "space_group": "C2/m", "property": "electric field gradients and quadrupole couplings", "method": {"name": "r²SCAN+rVV10", "program": "dft", "known_error": "In our tests on 74 crystals, 83 quadrupole couplings of various elements lay typically 10% from the measured ones, and within 25% four times in five, though small ones can be far off."}, "notes": ["The gradients are for atoms at rest. Vzz is the tensor's principal value of largest size. A coupling is the size of eQVzz/h, for the isotope's tabulated quadrupole moment Q (Stone, IAEA, INDC(NDS)-0833, 2021).", "The remaining notes are on the crystal's structure and ground state.", "The gap of a halide in r²SCAN+rVV10 is typically 25 to 35% too narrow, by our tests."], "structure": {"cell": {"a": 11.521, "b": 6.83, "c": 6.88, "beta": 126.59}, "sites": [["Rb", "4i", 0.2493, 0, 0.7103], ["Ge", "2a", 0, 0, 0], ["Cl", "8j", 0.0254, 0.2381, 0.7905], ["F", "4i", 0.1922, 0, 0.2336]], "relaxed_in": "r²SCAN+rVV10", "starting_structure": "a calculated one from the Alexandria database"}, "values": {"sites": {"Rb": {"Vzz_1e21_V_per_m2": 1.8, "asymmetry": 0.42, "isotope": "87Rb", "quadrupole_coupling_size_MHz": 5.82, "highest_NQR_line_MHz": 3.0}, "Ge": {"Vzz_1e21_V_per_m2": -4.87, "asymmetry": 0.03, "isotope": "73Ge", "quadrupole_coupling_size_MHz": 23.1, "highest_NQR_line_MHz": 3.85}, "Cl": {"Vzz_1e21_V_per_m2": 17.4, "asymmetry": 0.04, "Vzz_axis": "towards a neighbouring Ge", "isotope": "35Cl", "quadrupole_coupling_size_MHz": 34.3, "highest_NQR_line_MHz": 17.1}, "F": {"Vzz_1e21_V_per_m2": 15.4, "asymmetry": 0.03}}}, "ground_state": {"method": "r²SCAN+rVV10", "program": "dft", "energy_above_hull_meV_per_atom": 33, "magnetic_order": "none"}, "notes_on_the_results": {"notes": ["Among the atoms of Cl, Vzz lies along 2 different directions.", "By Löwdin's projections, Cl's p orbital along the axis of Vzz holds 1.61 electrons, and the two across it 1.94 each on average. These counts move charge from anions to cations, so they compare only between sites with like neighbours, and to about 0.03 electron. In our tests such counts followed large changes of a gradient, but not always those of about 10%."]}, "run_times": {"this_property": ["r²SCAN+rVV10 single point with electric field gradients (9 atoms, 192 k-points): 14 s on 4 vCPUs (Intel Xeon).", "r²SCAN+rVV10 single point (9 atoms, 192 k-points): 29 s on 4 vCPUs (Intel Xeon).", "Together these used 2.9 vCPU-minutes."]}}